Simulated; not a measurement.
{"formula": "Mg15Sn", "space_group": "P-6m2", "property": "relaxed structure and formation energy", "method": {"name": "r²SCAN", "program": "dft", "known_error": "On alloys and other crystals with few anions or none in our tests, it missed measured formation enthalpies by 0.05 eV per atom and volumes by 1.5% on average. Its competing phases and elements may have used any of our builds. Put on one zero, their energies agreed within 0.13 meV per atom in nine of ten, but about one magnetic run in fifty ended in another state."}, "notes": ["A learned potential took the relaxation's first steps, and DFT finished it. No distortion of lower symmetry was looked for, except any that an order of spins or orbitals brings, so the crystal may be unstable against one.", "The values with spin–orbit coupling rest on a further run, with no atom moved. All the others leave it out.", "The hull is built from a list of measured and predicted phases of these elements, in the same method. Most of those were relaxed by a learned potential and then loosely by DFT, which in a few left the potential's cell as it was.", "The states at the Fermi level are averaged over about 0.1 eV.", "A label such as Mg1 counts that element's sites, in the structure's order.", "The formation energy is relative to hcp Mg and grey Sn.", "Our list of phases has no other structure of this formula, so none was compared.", "The relaxed crystal is itself among the listed phases, one from the Materials Project.", "r²SCAN puts grey tin, the reference for Sn, about 0.1 eV per atom too far below white tin, the metal (against the real difference in Mehl et al., arXiv:2010.07168). So a metal's formation energy can be about 0.1 eV too high for each Sn atom, as our fit to measured intermetallics also finds, with a wide scatter. That changes its energy above the hull only where elemental Sn is a competing phase."], "structure": {"cell": {"a": 6.346, "c": 10.352}, "sites": [["Mg", "1a", 0, 0, 0], ["Mg", "2h", "1/3", "2/3", 0.2483], ["Mg", "3j", 0.5007, 0.4993, 0], ["Mg", "3k", 0.4988, 0.5012, 0.5], ["Mg", "6n", 0.8328, 0.1672, 0.2502], ["Sn", "1b", 0, 0, 0.5]], "relaxed_in": "r²SCAN", "before_relaxation": {"source": "a calculated one from the Materials Project", "space_group": "P-6m2", "cell": {"a": 6.339, "c": 10.328}, "sites": [["Mg", "1a", 0, 0, 0], ["Mg", "2h", "1/3", "2/3", 0.2498], ["Mg", "3j", 0.5002, 0.4998, 0], ["Mg", "3k", 0.4995, 0.5005, 0.5], ["Mg", "6n", 0.8329, 0.1671, 0.2501], ["Sn", "1b", 0, 0, 0.5]]}}, "values": {"formation_energy_eV_per_atom": -0.02, "energy_above_hull_meV_per_atom": 29, "cohesive_energy_eV_per_atom": 1.83, "band_gap_eV": 0.0, "states_at_fermi_level_per_eV_per_atom": 0.4, "unenhanced_sommerfeld_coefficient_mJ_per_K2_per_mol_of_atoms": 0.95, "density_g_per_cm3": 2.22, "volume_Å3_per_atom": 22.56, "magnetic_order": "none", "formation_energy_with_spin_orbit_eV_per_atom": -0.02, "band_gap_with_spin_orbit_eV": 0.0, "states_at_fermi_level_with_spin_orbit_per_eV_per_atom": 0.4, "dimensions_of_bonding": 3, "is_polar": false, "nearest_neighbours_Å": {"Mg–Mg": 3.15, "Mg–Sn": 3.17}, "neighbours": {"Mg1": "12 Mg (6 at 3.17 and 6 at 3.18 Å) [anticuboctahedron]", "Mg2": "12 Mg (3 at 3.16, 6 at 3.17 and 3 at 3.18 Å) [anticuboctahedron]", "Mg3": "12 Mg (4 at 3.16, 6 at 3.17 and 2 at 3.19 Å) [anticuboctahedron]", "Mg4": "10 Mg at 3.15 to 3.20 Å and 2 Sn at 3.17 Å [anticuboctahedron]", "Mg5": "11 Mg (2 at 3.16, 6 at 3.17 and 3 at 3.18 Å) and 1 Sn at 3.17 Å [anticuboctahedron]", "Sn": "12 Mg at 3.17 Å [anticuboctahedron]"}, "lowest_mixture_of_other_formulas": [{"formula": "Mg", "share_of_atoms": 0.812}, {"formula": "Mg2Sn", "space_group": "Fm-3m", "share_of_atoms": 0.188, "formation_energy_eV_per_atom": -0.26, "structure_is_from": "the Materials Project"}], "energy_above_that_mixture_meV_per_atom": 29}, "notes_on_the_results": {"notes": ["No moments survive from a start with parallel spins."]}, "run_times": {"relaxation_and_ground_state": ["The learned potential PET-MAD, first guess at the structure, which DFT may not use (16 atoms): 14 s on 4 vCPUs (AMD EPYC).", "r²SCAN single point, 3 runs (16 atoms): from 17 s (144 k-points, light settings) to 32 s (144 k-points, spin-polarised, light settings) on 4 vCPUs (AMD EPYC), summing to 75 s.", "r²SCAN single point (16 atoms, 847 k-points): 14 s on 16 vCPUs (AMD EPYC).", "r²SCAN relaxation (16 atoms, 144 k-points, 5 steps): 12 s on 16 vCPUs (AMD EPYC).", "r²SCAN single point with band energies (16 atoms, 144 k-points, bands at 88 k-points): 10 s on 16 vCPUs (AMD EPYC).", "r²SCAN single point with density of states (16 atoms, 75 k-points, 600-point k-mesh for the density of states): 11 s on 16 vCPUs (AMD EPYC).", "r²SCAN+SOC single point with density of states (16 atoms, 75 k-points, 600-point k-mesh for the density of states): 31 s on 16 vCPUs (AMD EPYC).", "Together these used 27 vCPU-minutes."]}}